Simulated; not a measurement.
{"formula": "Cs2KCr2Br7", "space_group": "I4/mmm", "property": "plasma frequency and Fermi velocity", "method": {"name": "r²SCAN+U+rVV10 (U = 1 eV on Cr)", "program": "The DFT code and BoltzTraP2 26.3.1", "known_error": "In our tests on 28 metals, its plasma frequencies missed the measured ones by 13% in the median and were mostly too high, most of all in the magnets Fe and FeSn, at 1.7 and 2.6 times the measured."}, "notes": ["BoltzTraP2 interpolated the bands from 157 irreducible k-points. The sums over the Fermi surface are at 300 K, without spin–orbit coupling. The plasma frequency is Drude's, unscreened. All electrons are taken to have one mean free path λ, which isn't calculated. Correlations that make electrons heavier are left out.", "These figures depend on the U, and this method can leave a real Mott insulator metallic.", "These are the figures of the magnetic order that is given, and can change much with that order.", "The remaining notes are on the crystal's structure and ground state.", "r²SCAN+U+rVV10 can choose the wrong magnetic order, or give one to a crystal that really has none."], "caution": "Some of these results are doubtful; see the notes after them.", "values": {"plasma_frequency_eV": 1.58, "rms_fermi_velocity_1e5_m_per_s": 4.33, "resistivity_times_mean_free_path_1e-16_ohm_m2": 107, "lowest_plasma_frequency_eV": 0.18, "highest_plasma_frequency_eV": 1.93, "resistivity_times_mean_free_path_along_best_axis_1e-16_ohm_m2": 72.0, "resistivity_times_mean_free_path_along_worst_axis_1e-16_ohm_m2": null, "spin_polarisation_of_current_percent": 100}, "structure": {"cell": {"a": 5.274, "c": 27.753}, "sites": [["Cs", "4e", 0, 0, 0.181], ["K", "2a", 0, 0, 0], ["Cr", "4e", 0, 0, 0.4056], ["Br", "2b", 0, 0, 0.5], ["Br", "4e", 0, 0, 0.3107], ["Br", "8g", 0, 0.5, 0.09]], "relaxed_in": "r²SCAN+U+rVV10 (U = 1 eV on Cr)", "starting_structure": "a calculated one from the Alexandria database"}, "ground_state": {"method": "r²SCAN+U+rVV10", "program": "dft", "energy_above_hull_meV_per_atom": 43, "magnetic_order": "ferromagnetic", "kind_of_order_is_decided_in_this_method": false}, "notes_on_the_results": {"notes": ["The plasma frequency is 1.93 eV in the ab plane and 0.18 along c, with a root mean square of 1.58.", "The resistivity times λ is 72.0 × 10⁻¹⁶ Ω m² in the ab plane and 3600 along c, with a harmonic mean of 107. A product of over 999 isn't given as a value, since it is only rough, and the k-mesh's noise can make it far too low.", "The mean plasma frequency is 1.58 eV for the majority spin and 0.00 eV for the minority spin, which add in squares. In these sums the two spins have 0.16 and 0.00 states per eV and atom. With one relaxation time, the current's spin polarisation is 100%, in favour of the majority spin.", "A plasma frequency under 0.2 eV may be mostly the k-mesh's noise.", "The remaining notes are on the crystal's structure and ground state.", "The magnetic order is undecided, since the lowest states are too close to rank with confidence.", "The Cr ions lie on a symmetry axis and, by a rough count from the net moment, may have their d level partly filled, and no run started from a Jahn–Teller distortion that alternates from ion to ion. So r²SCAN+U+rVV10 could have missed a gap that needs such a distortion, or an order of the orbitals or charges.", "The crystal comes out as a metal with its U, which suits insulators: a U favours moments, and an order of charges or orbitals that would open a gap can be missed."]}, "run_times": {"this_property": ["r²SCAN+U+rVV10 single point with band energies, 5 runs (12 atoms, 256 k-points, spin-polarised): from 22 s (bands at 72 k-points) to 95 s (bands at 320 k-points) on 16 vCPUs (Intel Xeon), summing to 4.2 min.", "BoltzTraP2, band interpolation and Boltzmann transport, 3 runs (12 atoms, 4 bands): from 2 s (30 irreducible k-points) to 3 s (157 irreducible k-points) on 4 vCPUs (Intel Xeon), summing to 7 s.", "Together these used 68 vCPU-minutes."]}}